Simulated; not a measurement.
{"formula": "RbEu2Cl6", "space_group": "P-31m", "property": "magnetic ordering temperature, exchange couplings and magnons", "method": {"name": "r²SCAN+U (U = 5.4 eV on Eu) linear response, with a classical Monte Carlo", "program": "The DFT code and UppASD 6.0.2"}, "notes": ["These values belong to the calculated collinear order, which may well not be the real one, and another order would have others.", "The spins are turned slightly, with all the electrons free to relax, and the energy is mapped on E = −Σ J e·e over pairs of unit vectors, so a positive J favours parallel spins.", "The Curie–Weiss temperature is much rougher than an ordering temperature, and can have the wrong sign where couplings compete.", "A coupling's neighbours are the number of such pairs that an atom of its first site has, on average.", "The remaining notes are on the crystal's structure and ground state.", "r²SCAN can make the volume of a compound of divalent Eu 5% too small."], "caution": "Some of these results are doubtful; see the notes after them.", "structure": {"cell": {"a": 7.316, "c": 6.577}, "sites": [["Rb", "1a", 0, 0, 0], ["Eu", "2d", "1/3", "2/3", 0.5], ["Cl", "6k", 0.3732, 0, 0.267]], "relaxed_in": "r²SCAN+rVV10", "starting_structure": "a guess, made by putting other elements into another crystal's structure, and relaxing or resizing it with learned potentials"}, "values": {"curie_temperature_K": 9.4, "mean_field_temperature_K": 20, "curie_weiss_temperature_K": 20, "model_keeps_the_order": true, "magnon_bandwidth_meV": 3.2, "spin_wave_stiffness_meV_Å2": 2.7, "exchange_stiffness_pJ_per_m": 0.05, "mean_spins_with_what_they_induce_μB": {"Eu": 6.5}, "chief_couplings": [{"pair": "Eu–Eu", "distance_Å": 4.22, "neighbours": 3, "J_meV": 1.7}, {"pair": "Eu–Eu", "distance_Å": 6.58, "neighbours": 2, "J_meV": 0.02}]}, "ground_state": {"method": "r²SCAN+rVV10", "program": "dft", "energy_above_hull_meV_per_atom": 33, "magnetic_order": "ferromagnetic", "kind_of_order_is_decided_in_this_method": false}, "notes_on_the_results": {"notes": ["An oxide or a halide without a gap is often a false metal, whose couplings can be far from the real crystal's.", "Europium's couplings are weak, so they can be sensitive to the PAW data, to the U, and to the orbitals on which that acts, which here are orthogonalised pseudo-atomic ones.", "In this calculation it is a metal.", "All of one atom's couplings add up to: Eu +5.20 meV. The model fades them out between 12 and 24 Å, and each sum is of the faded ones, though the chief couplings are given whole.", "In the model this order is stable against every small turn, so no spiral, canting or other order lies lower.", "The magnons are from linear spin-wave theory without anisotropy. Their stiffness is the geometric mean of three principal values that run from 0.37 to 7.2 meV Å². The higher magnons would be broadened by the electrons' spin flips.", "The response is on a k-mesh of 324 points, with a smearing of 0.1 eV. The DFT code warned that another state, with a gap, may lie lower.", "A metal's distant couplings converge slowly. In our test on 142 metals of up to 16 atoms, by the force theorem, a k-mesh 1.5 times as fine, with the couplings faded out by 36 Å, changed the mean-field temperature by a median 1%. It changed those stiffnesses and magnon speeds that we would give as values by a median 3%, and one in ten by over 14%, and it reversed the order's stability against small turns in 9 of the metals.", "The remaining notes are on the crystal's structure and ground state.", "The magnetic order is undecided, since the lowest states are too close to rank with confidence.", "r²SCAN puts europium's filled 4f states too high, which often closes a gap, and then makes its magnetic order unreliable. In that functional the crystal's electrons nearly fill whole bands, so the real one may well be a semiconductor.", "r²SCAN+rVV10 can choose the wrong magnetic order in a metal."]}, "run_times": {"this_property": ["r²SCAN+U single point (9 atoms, 4×4×4 k-mesh, spin-polarised, light settings): 26 s on 4 vCPUs (Intel Xeon).", "r²SCAN+U single point with exchange couplings (9 atoms, 324 k-points, spin-polarised): 10 min on 4 vCPUs (Intel Xeon).", "UppASD, classical Heisenberg Monte Carlo temperature scan with the model's ground state and spin waves (2 spins and 390 couplings per cell, supercells of some thousands of spins): 99 s on 2 vCPUs (AMD EPYC).", "Together these used 46 vCPU-minutes."]}}